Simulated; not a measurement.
{"formula": "Ag2HgSnTe3S", "space_group": "Cm", "property": "refractive index and optical absorption", "method": {"name": "r²SCAN+rVV10 by independent particles, moved to HSE06's gap, without excitons, local fields, phonons or spin–orbit coupling", "program": "dft", "known_error": "In our tests on 54 crystals with direct gaps over 1.2 eV, it missed the refractive index measured below the gap by 3% on average, while Abbe numbers were about a quarter too high, and absorption near the edge was often only half the measured."}, "notes": ["The onsets share the error of HSE06's gap. In our tests on 80 compounds of Cu or Ag, HSE06 missed the measured gap by 0.35 eV on average, and was usually too narrow.", "Coordinates of k are in the reciprocal axes of the conventional cell.", "The remaining notes are on the crystal's structure and ground state.", "The ground state's two gaps alone don't show whether spin–orbit coupling has inverted the bands.", "r²SCAN+rVV10 puts Cu's and Ag's filled d levels too high, so such a compound's gap is typically 0.6 to 1.1 eV too narrow, and can close."], "caution": "Some of these results are doubtful; see the notes after them.", "values": {"refractive_index_at_long_wavelengths": 3.39, "electronic_permittivity": 11.5, "refractive_index_at_589_nm": 3.17, "refractive_index_at_589_nm_by_polarisation": {"at 4° from a": 2.88, "nearly perpendicular to the ab plane": 3.28, "along b": 3.38}, "birefringence_at_long_wavelengths": 0.265, "birefringence_at_589_nm": 0.498, "abbe_number": null, "onset_of_direct_absorption_at_1_per_μm_eV": 0.58, "onset_above_band_gap_eV": 0.03, "onset_of_direct_absorption_at_10_per_μm_eV": 1.45, "direct_absorption_at_589_nm_per_μm": 24, "efficiency_of_an_ideal_solar_cell_0.5_μm_thick_by_direct_absorption_percent": 16.6}, "structure": {"cell": {"a": 8.739, "b": 8.94, "c": 7.628, "beta": 124.69}, "sites": [["Ag", "4b", 0, 0.219, 0], ["Hg", "2a", 0.5279, 0, 0.4713], ["Sn", "2a", 0.0243, 0, 0.4622], ["Te", "2a", 0.6351, 0, 0.1879], ["Te", "4b", 0.1214, 0.2446, 0.7298], ["S", "2a", 0.1451, 0, 0.2423]], "relaxed_in": "r²SCAN+rVV10", "starting_structure": "a calculated one from the Open Quantum Materials Database"}, "ground_state": {"method": "r²SCAN+rVV10", "program": "dft", "energy_above_hull_meV_per_atom": 46, "magnetic_order": "none"}, "notes_on_the_results": {"notes": ["Every transition is moved up by 0.30 eV, which makes the least direct gap 0.56 eV, as in HSE06. That is also its band gap, to within 0.02 eV.", "The transition across r²SCAN+rVV10's least direct gap, at a point near k = (0, 0.03, 0), is allowed: its Kane energy 2|p|²/m is 1.50 eV, as a mean over polarisations. Another strong transition lies only 0.08 eV higher, and isn't counted.", "Some polarisation reaches 1 per μm at 0.56 eV, and at 0.78 eV all of them do, a spread of 0.21 eV. The first polarisation lies nearly perpendicular to the bc plane and the last at 11° from c, 84° apart.", "Up to 8 eV, the mean ε₂, smoothed, has peaks of 7.1 at 2.0 eV and 11 at 4.0 eV.", "Light of 589 nm lies above the direct gap, so the index there is the real part of a complex one, which we haven't tested and which can change fast with the wavelength. The mean index doesn't rise from 656 nm to 486, where it is 3.34 and 2.93, so it has no Abbe number.", "Sunlight (AM1.5G) offers 64.7 mA/cm² above the band gap of 0.55 eV, of which a film 500 nm thick on a mirror, with no reflection at its front, absorbs 62.5. With only the radiative loss of a perfect absorber with that gap, a film's efficiency would be 16.6%. That is as uncertain as the absorption near the edge.", "The shift exceeds the gap that it corrects, so the strength of the absorption near the edge is uncertain. If p, d or f levels of Hg and Te form a band edge, spin–orbit coupling mixes them, which can shrink the spread between polarisations.", "Spin–orbit coupling, which is left out, narrows the least direct gap by 0.14 eV, and may move the onsets by as much.", "Spin–orbit coupling may invert these bands, which would make this spectrum's edge false."]}, "run_times": {"this_property": ["HSE06 single point with band energies, 2 runs (8 atoms, 75 k-points): 50 s (bands at 4 k-points) and 64 s (bands at 5 k-points) on 16 vCPUs.", "HSE06 single point (8 atoms, 75 k-points): 96 s on 16 vCPUs (Intel Xeon).", "r²SCAN+rVV10 single point with independent-particle optics, 2 runs (8 atoms, 128 k-points): 63 s (1 k-point for the optics, 12 empty bands) and 24 min (44 empty bands) on 4 vCPUs (Intel Xeon).", "Together these used 2.6 vCPU-hours."]}}